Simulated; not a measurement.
{"formula": "AgBr", "space_group": "Fm-3m", "property": "the elastic constants, and the bulk, shear and Young's moduli", "method": {"name": "small strains, starting from the crystal as relaxed in AM05", "program": "VASP 6.6.1", "run_in": "AM05", "as_run": ["VASP strained the relaxed crystal, in AM05."], "in_general": "The cell is strained slightly along each independent direction, its atoms are relaxed, and the elastic constants are read from the stresses, in the ground state's own method and magnetic order. The moduli are Hill's means for a dense polycrystal at 0 K. They say how a perfect crystal gives at first, and nothing of when it yields or breaks. Our DFT code, VASP or ABINIT gives the forces and stresses, and our own scripts fit the constants to them. Outside our DFT code they also relax the atoms, and they correct VASP's stress for its cutoff."}, "notes": ["VASP strained the relaxed crystal, in AM05."], "values": {"bulk_modulus_in_GPa": 46, "shear_modulus_in_GPa": 10, "Young's_modulus_in_GPa": 27}, "structure": {"cell": {"a": 5.706}, "sites": [["Ag", "4a", 0, 0, 0], ["Br", "4b", 0.5, 0.5, 0.5]], "relaxed_in": "AM05", "starting_structure": "a measured one from the Crystallography Open Database"}, "notes_on_the_results": {"notes": ["Elastic constants in GPa (atoms relaxed under strains of about 1%): C₁₁ = 66.0, C₁₂ = 36.6, C₄₄ = 7.3.", "A polycrystal, by Hill's mean: bulk modulus 46.4 GPa, shear modulus 9.7 GPa, Young's modulus 27.2 GPa, Poisson's ratio 0.40."]}, "run_times": {"this_calculation": ["The learned potential PET-OMat, finite-difference Hessian to precondition DFT's relaxation, 2 runs (2 atoms): 1 s each on 4 vCPUs (AMD EPYC).", "VASP, AM05 relaxation in a fixed cell for the elastic constants, 2 runs (2 atoms, 10×10×10 k-mesh, 1 step): 17 to 24 s each on 16 vCPUs (Intel Xeon).", "Together these used 11 vCPU-minutes."]}}